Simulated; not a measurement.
{"formula": "Os2Si3", "space_group": "Pbcn", "property": "point defect", "of": {"defect": "B on Si's site", "site": ["Si", "8d", 0.1804, 0.0636, 0.5895]}, "method": {"name": "HSE06 supercell at one k-point, with the atoms held where r²SCAN left them after a search in PBEsol, and corrected for its size", "program": "VASP 6.6.1, with our DFT code for the band gap and the permittivities, and pydefect 0.10.1 for the correction"}, "notes": ["This method can miss carriers that trap themselves on low-spin Co in its oxides, so it may miss one on Os here, and a shallow level may in truth be deep.", "Only the nearest neighbours are listed, so longer bonds may be left out.", "A shallow level's depth isn't the hybrid's own, since the model takes its mass and permittivity from the study in r²SCAN.", "The remaining notes are on the crystal's structure and ground state.", "In an intermetallic compound, boride, carbide or silicide of a transition metal, the gap in r²SCAN can be too wide as well as too narrow."], "caution": "Some of these results are doubtful; see the notes after them.", "structure": {"cell": {"a": 11.188, "b": 8.963, "c": 5.591}, "sites": [["Os", "4c", 0, 0.0374, 0.25], ["Os", "4c", 0, 0.577, 0.25], ["Os", "8d", 0.2449, 0.1871, 0.2377], ["Si", "8d", 0.0742, 0.2048, 0.9427], ["Si", "8d", 0.1324, 0.3965, 0.397], ["Si", "8d", 0.1804, 0.0636, 0.5895]], "relaxed_in": "r²SCAN", "starting_structure": "a calculated one from the Materials Project"}, "values": {"host_band_gap_eV": 1.42, "stable_charges": [0, -1], "transition_levels": [{"charges": "0/-1", "above_valence_band_eV": 0.0, "below_conduction_band_eV": 1.42, "kind": "shallow acceptor"}]}, "ground_state": {"method": "r²SCAN", "program": "our DFT code", "energy_above_hull_meV_per_atom": 0, "magnetic_order": "none"}, "notes_on_the_results": {"notes": ["Charges from +1 to −1 were calculated, in a supercell of 80 atoms whose images lie 10.6 Å apart. There, at one mean-value k-point, away from Γ, VASP relaxed ten defect structures with PBEsol, and then, with r²SCAN, the best at each charge that the defect held. A relaxation stops, often at its first step in the second functional, once it is predicted to gain under 4 meV more in the first or 8 meV in the second, and that gain is counted. One that runs out of steps may have up to 50 meV left. The size correction (after Kumagai and Oba) uses a static permittivity of 43 to 65 by axis. Of three sites it is on the one that is lowest at a charge of −1, by 0.21 and 0.28 eV in PBEsol. Its other charges were started only there, and on another site its levels may differ.", "VASP then ran HSE06 on two of the defect's structures and on the perfect cell, with the atoms held. Those are the states that were stable in r²SCAN or might become so, and the hybrid hasn't tested any other charge. The valence-band top is the perfect cell's highest level, moved by r²SCAN's step from its k-point to the true top, and the gap of 1.4 eV is HSE06's by our DFT code. These values leave out spin–orbit coupling, which narrows the ground state's gap by 0.09 eV.", "As the Fermi level rises through the gap, the defect's charge goes from 0 to −1. (0/−1) is shallow: no deeper state of its hole was found, and a hydrogen-like model with a calculated band mass of 0.33 free-electron masses binds it by under 0.01 eV. No positive state was found to be stable in the gap.", "Counting from the valence-band top, the study from r²SCAN's energies, in the same gap, has (0/−1) shallow, under 0.01 eV from the valence-band top by a hydrogen-like model.", "At a charge of −1, it has 5 Os at 2.26 to 2.86 Å and 4 Si at 2.47 to 2.80 Å, where Si had 5 Os at 2.37 to 2.78 Å and 4 Si at 2.63 to 2.81 Å.", "In HSE06 some of the charge is in a band at a charge of 0, so that state is left out.", "These further numbers aren't settled. A state at a charge of 0 isn't counted, since some of the charge is in a band. If it is counted, then by HSE06's own states, at 0 and −1, (0/−1) lies 0.01 eV inside the valence band. The energy of so spread a hole depends on the cell. At its one k-point, the perfect crystal's highest filled level lies 0.22 eV below the valence-band top, and the hole gains up to 0.12 eV by exchange with itself.", "The remaining notes are on the crystal's structure and ground state.", "Learned potentials relaxed some other structures of this formula and put them higher, and DFT didn't calculate them, so one may still be lower."], "on_the_method": {"known_error": "Only two deep acceptors' levels were checked, which were 0.06 and 0.13 eV deeper than measured."}}, "run_times": {"this_property": ["Our DFT code, r²SCAN single point (40 atoms, 16 k-points): 29 s on 4 vCPUs (Intel Xeon).", "Our DFT code, HSE06 single point with band energies (40 atoms, 45 k-points, bands at 2 k-points): 3.7 min on 32 vCPUs (AMD EPYC).", "Our DFT code, r²SCAN single point with band energies (40 atoms, 32 k-points, bands at 4 k-points): 13 s on 16 vCPUs (Intel Xeon).", "Our DFT code, r²SCAN DFPT Γ-point phonons, permittivity and Born charges with their ground state (40 atoms, 54 k-points, 200-point k-mesh for the density and further k-points of its own for the field's response): 5.1 min on 16 vCPUs (AMD EPYC).", "pydefect, finite-size charge corrections, 10 runs: 2 to 3 s each on 4 vCPUs, summing to 21 s.", "Its runs, timed or not, include those on the perfect crystal, and the semilocal search for the defect's structures."]}}